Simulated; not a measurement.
{"formula": "BaCa5Te6", "space_group": "C2/m", "property": "point defect", "of": {"defect": "interstitial Ca"}, "method": {"name": "HSE06 supercell at one k-point, with the atoms held where r²SCAN+rVV10 left them after a search in PBEsol, and corrected for its size", "program": "VASP 6.6.1, with our DFT code for the band gap and the permittivities, and pydefect 0.10.1 for the correction"}, "notes": ["Charges from +2 to 0 were calculated, in a supercell of 48 atoms whose images lie 12.1 Å apart. There, at one mean-value k-point, away from Γ, VASP relaxed six defect structures with PBEsol, and then, with r²SCAN+rVV10, the best at each charge that the defect held. A relaxation stops, often at its first step in the second functional, once it is predicted to gain under 4 meV more in the first or 8 meV in the second, and that gain is counted. One that runs out of steps may have up to 50 meV left. The size correction (after Kumagai and Oba) uses a static permittivity of 11.7 to 12.0 by axis.", "Only its likeliest places were calculated, so a lower one may have been missed. Only the nearest neighbours are listed, so longer bonds may be left out.", "A shallow level's depth isn't the hybrid's own, since the model takes its mass and permittivity from the study in r²SCAN.", "The remaining notes are on the crystal's structure and ground state.", "The gap in r²SCAN+rVV10 is typically 20 to 30% too narrow, by our tests.", "With spin–orbit coupling a gap in r²SCAN+rVV10 is usually too narrow, so it needn't be nearer the real one than the gap without."], "caution": "Some of these results are doubtful; see the notes after them.", "values": {"host_band_gap_eV": 2.26, "stable_charges": [2, 1, 0], "further_charges_may_be_stable": true, "transition_levels": [{"charges": "+2/+1", "above_valence_band_eV": 2.12, "below_conduction_band_eV": 0.14, "kind": "shallow donor"}, {"charges": "+1/0", "above_valence_band_eV": 2.22, "below_conduction_band_eV": 0.04, "kind": "shallow donor"}]}, "structure": {"cell": {"a": 7.926, "b": 13.724, "c": 7.918, "beta": 109.57}, "sites": [["Ba", "2a", 0, 0, 0], ["Ca", "2d", 0, 0.5, 0.5], ["Ca", "4g", 0, 0.3323, 0], ["Ca", "4h", 0, 0.1632, 0.5], ["Te", "4i", 0.2622, 0, 0.7416], ["Te", "8j", 0.2391, 0.3257, 0.7414]], "relaxed_in": "r²SCAN+rVV10", "starting_structure": "a calculated one from the Alexandria database"}, "ground_state": {"method": "r²SCAN+rVV10", "program": "our DFT code", "energy_above_hull_meV_per_atom": 25, "magnetic_order": "none"}, "notes_on_the_results": {"notes": ["VASP then ran HSE06 on two of the defect's structures and on the perfect cell, with the atoms held. Those are the states that were stable in r²SCAN or might become so, and the hybrid hasn't tested any other charge. The valence-band top is the perfect cell's highest level, moved by r²SCAN's step from its k-point to the true top, and the gap of 2.3 eV is HSE06's by our DFT code. These values leave out spin–orbit coupling, which narrows the ground state's gap by 0.26 eV.", "As the Fermi level rises through the gap, the defect's charge goes from +2 to +1, then 0. (+2/+1) is shallow: no deeper state of its electron was found, and a hydrogen-like model with a calculated band mass of 0.37 free-electron masses binds it by roughly 0.14 eV. (+1/0) is shallow: no deeper state of its electron was found, and a hydrogen-like model with a calculated band mass of 0.37 free-electron masses binds it by roughly 0.036 eV. No negative state was found to be stable in the gap.", "Counting from the valence-band top, the study from r²SCAN+rVV10's energies, in the same gap, has (+2/+1) shallow, about 0.14 eV from the conduction-band bottom by a hydrogen-like model; (+1/0) shallow, about 0.036 eV from the conduction-band bottom by a hydrogen-like model.", "At a charge of +2, it has 4 Te at 2.85 Å and 4 Ca at 3.26 to 3.30 Å.", "In HSE06 some of the charge is in a band at a charge of +1, so that state is left out.", "No run was made at a negative charge, since the search stops where PBEsol shows no level of the defect's own for more electrons, so such a state isn't ruled out.", "These further numbers aren't settled. A state at a charge of +1 isn't counted, since some of the charge is in a band. If it is counted, then by HSE06's own states, at +2 and +1, (+2/+1) lies 0.18 eV below the conduction-band bottom. The energy of so spread an electron depends on the cell. At its one k-point, the perfect crystal's lowest empty level lies 0.39 eV above the conduction-band bottom, and the electron gains up to 0.08 eV by exchange with itself."], "on_the_method": {"known_error": "This sort of defect wasn't checked systematically, but donors' levels deeper than 0.1 eV were 0.3 eV from measured ones on average, and anion vacancies' 0.5 eV."}}, "run_times": {"this_property": ["Our DFT code, r²SCAN single point, 2 runs (12 atoms): 14 s (3×3×3 k-mesh) and 36 s (96 k-points) on 4 vCPUs (AMD EPYC).", "Our DFT code, r²SCAN single point with band energies, 2 runs (12 atoms, 3×3×3 k-mesh): 14 s (bands at 52 k-points) and 16 s (bands at 80 k-points) on 16 vCPUs (AMD EPYC).", "Our DFT code, r²SCAN single point with band energies (12 atoms, 3×3×3 k-mesh, bands at 26 k-points): 26 s on 4 vCPUs (AMD EPYC).", "Our DFT code, HSE06 single point with band energies, 2 runs (12 atoms, 3×3×3 k-mesh): 2.3 min (bands at 1 k-point) and 3.0 min (bands at 3 k-points) on 16 vCPUs (Intel Xeon).", "Our DFT code, r²SCAN single point with band energies (12 atoms, 60 k-points, bands at 4 k-points): 8 s on 4 vCPUs (AMD EPYC).", "Our DFT code, r²SCAN DFPT Γ-point phonons, permittivity and Born charges with their ground state (12 atoms, 36 k-points, further k-points of its own for the field's response): 2.3 min on 16 vCPUs (Intel Xeon).", "pydefect, finite-size charge corrections, 7 runs: 1 to 3 s each on 4 vCPUs (AMD EPYC), summing to 15 s.", "Its runs, timed or not, include those on the perfect crystal, and the semilocal search for the defect's structures."]}}